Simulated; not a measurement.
{"formula": "NbON", "space_group": "P2_1/m", "property": "refractive index and optical absorption", "method": {"name": "r²SCAN by independent particles, moved to HSE06's gap, without excitons, local fields, phonons or spin–orbit coupling", "program": "dft", "known_error": "In our tests on 54 crystals with direct gaps over 1.2 eV, it missed the refractive index measured below the gap by 3% on average, while Abbe numbers were about a quarter too high, and absorption near the edge was often only half the measured."}, "notes": ["The onsets share the error of HSE06's gap. In our tests on 25 oxides of early transition metals to which it gave 2 to 4 eV, HSE06 missed the measured gap, mostly an edge of absorption, by 0.4 eV on average, and was usually too wide.", "The remaining notes are on the crystal's structure and ground state.", "The gap in r²SCAN is typically 20 to 30% too narrow, by our tests."], "values": {"refractive_index_at_long_wavelengths": 2.92, "electronic_permittivity": 8.54, "refractive_index_at_589_nm": 3.16, "refractive_index_at_589_nm_by_polarisation": {"at 43° from c": 2.98, "along b": 3.12, "at 27° from a": 3.36}, "birefringence_at_long_wavelengths": 0.268, "birefringence_at_589_nm": 0.38, "abbe_number": null, "onset_of_direct_absorption_at_1_per_μm_eV": 2.69, "onset_above_band_gap_eV": 0.25, "onset_of_direct_absorption_at_10_per_μm_eV": 3.24, "direct_absorption_at_589_nm_per_μm": 0, "efficiency_of_an_ideal_solar_cell_0.5_μm_thick_by_direct_absorption_percent": 7.7}, "structure": {"cell": {"a": 3.859, "b": 3.32, "c": 5.284, "beta": 106.74}, "sites": [["Nb", "2e", 0.1448, 0.25, 0.2865], ["O", "2e", 0.7674, 0.25, 0.9294], ["N", "2e", 0.7319, 0.25, 0.4422]], "relaxed_in": "r²SCAN", "starting_structure": "a calculated one from the Alexandria database"}, "ground_state": {"method": "r²SCAN", "program": "dft", "energy_above_hull_meV_per_atom": 68, "magnetic_order": "none"}, "notes_on_the_results": {"notes": ["Every transition is moved up by 0.71 eV, which makes the least direct gap 2.66 eV, as in HSE06. The band gap in HSE06 is 2.44 eV, and without phonons nothing is absorbed between the two.", "The transition across r²SCAN's least direct gap, at Γ, is allowed: its Kane energy 2|p|²/m is 1.32 eV, as a mean over polarisations.", "Some polarisation reaches 1 per μm at 2.66 eV, and at 3.24 eV all of them do, a spread of 0.58 eV. The first polarisation lies along b and the last at 28° from c, 90° apart.", "Up to 10 eV, the mean ε₂, smoothed by 0.1 eV, has peaks of 8.9 at 4.0 eV, 9.5 at 5.4 eV and 12 at 8.8 eV.", "The mean index rises by 0.2440 from 656 to 486 nm, for an Abbe number of 8.8, which doesn't count, since the crystal absorbs at or near those wavelengths.", "Sunlight (AM1.5G) offers 6.9 mA/cm² above the band gap of 2.44 eV, of which a film 500 nm thick on a mirror, with no reflection at its front, absorbs 3.9 by direct transitions. With only the radiative loss of a perfect absorber with that gap, a film's efficiency would be 7.7%.", "The remaining notes are on the crystal's structure and ground state.", "The crystal lies 68 meV per atom above another structure of this formula, a measured one (COD 1525453) in space group P2_1/c."]}, "run_times": {"this_property": ["HSE06 single point with band energies (6 atoms, 150 k-points, bands at 6 k-points): 14 s on 16 vCPUs (Intel Xeon).", "r²SCAN single point with independent-particle optics (6 atoms, 240 k-points, 120-point k-mesh for the optics, 51 bands, k·p interpolation between the k-points): 44 s on 4 vCPUs (Intel Xeon).", "r²SCAN single point with independent-particle optics (6 atoms, 240 k-points, 1 k-point for the optics, 19 empty bands): 15 s on 4 vCPUs (Intel Xeon).", "Together these used 7.7 vCPU-minutes."]}}